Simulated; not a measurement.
{"formula": "Mg3CdO4", "space_group": "Pmn2_1", "property": "spontaneous polarisation and its reversal", "method": {"name": "r²SCAN, by the Berry phase along a path from a relaxed non-polar structure, at 0 K", "program": "The DFT code, with our own scripts for that structure, the path, the branch and the barrier", "known_error": "In our tests on 22 ferroelectric phases, the polarisation at 0 K was typically 28% from the one measured at finite temperature and usually too high, by half or more in all five with barriers under 5 meV per atom. At worst it was 6.6 times the measured one in SrBi₂Ta₂O₉ and 3.5 times in Sn₂P₂S₆, or 1.9 and 2.3 times other published values, which we took up only after seeing those misses. No measurement tests the barrier or the field."}, "notes": ["The polarisation is the change from the reference, a non-polar structure halfway to the reversed crystal, on the one branch that the Berry phase follows over 7 points of a path from there to the crystal, which are interpolated and not relaxed. It is the charge that this route carries, and one that moves other atoms, or turns whole molecules, can give another size or the opposite sign.", "The reference was relaxed with its symmetry held, and is given with its own axes, origin and order of sites.", "The shifts of the crystal's sites run from the reference to the crystal, and are measured from the mean of the O atoms.", "The ideal field comes from the path's steepest slope of the energy against the polarisation, with the whole crystal turning over at once. Real crystals switch at far lower fields, by moving the walls between domains, if they don't break down first.", "Of six far references that were found, DFT was given only the one that a learned potential, PET-OMat, chose after relaxing each itself. No value here is the potential's.", "The remaining notes are on the crystal's structure and ground state.", "The gap in r²SCAN is typically 20 to 30% too narrow, by our tests."], "caution": "Some of these results are doubtful; see the notes after them.", "values": {"spontaneous_polarisation_μC_per_cm2": 74.1, "switching_barrier_upper_bound_meV_per_atom": 27.5, "polar_well_depth_upper_bound_meV_per_atom": -5.5, "ideal_switching_field_upper_bound_MV_per_cm": 17.0, "its_components_along_the_axes_μC_per_cm2": {"c": -74.1}, "quanta_between_branches_μC_per_cm2": {"c": 41.2}, "shifts_along_the_polarisation_Å": {"Mg1": 0.6, "Mg2": 0.6, "Cd": 0.57, "O1": -0.06, "O2": 0.19, "O3": -0.06}, "reference_band_gap_eV": 1.99, "reference_energy_above_the_crystal_meV_per_atom": 11.1, "reference_structure": {"space_group": "Pmmn", "origin_choice": 2, "cell": {"a": 4.388, "b": 7.177, "c": 6.195}, "sites": [["Mg", "2a", 0.25, 0.25, 0.1759], ["Mg", "4e", 0.25, 0.5012, 0.6637], ["Cd", "2b", 0.25, 0.75, 0.1654], ["O", "2a", 0.25, 0.25, 0.8387], ["O", "2b", 0.25, 0.75, 0.8069], ["O", "4e", 0.25, 0.0171, 0.3446]]}}, "structure": {"cell": {"a": 6.705, "b": 5.798, "c": 5.269}, "sites": [["Mg", "2a", 0, 0.1748, 0], ["Mg", "4b", 0.2488, 0.6642, 0.0006], ["Cd", "2a", 0, 0.8355, 0.5057], ["O", "2a", 0, 0.1978, 0.6256], ["O", "2a", 0, 0.8402, 0.0797], ["O", "4b", 0.2311, 0.3457, 0.127]], "relaxed_in": "r²SCAN", "starting_structure": "a calculated one from the Alexandria database"}, "ground_state": {"method": "r²SCAN", "program": "dft", "energy_above_hull_meV_per_atom": 106, "magnetic_order": "none"}, "notes_on_the_results": {"notes": ["The path has a hump, 49% of the way from the crystal to the reference. It may be far smaller or absent on a better path, and another route could be easier. Without the hump, the barrier would be the reference's own height.", "The path has a gap at every point that was calculated.", "The search went on to far references, which take a large shear, or a shift of over 1.2 Å for some atom or 0.56 Å as a root mean square. Their paths' values are printed only for comparison, since a real crystal may well not switch by so long a route.", "A far one, in space group I4/mmm, lies 5.5 meV per atom below the crystal, which is lower than any near one, and so sets the depth of the polar well. Its unrelaxed path's barrier is 107 meV per atom from the crystal's side and 113 from that lower structure's, and it carries 74.1 μC/cm².", "A far reference lies below the crystal, so the crystal is at best metastable.", "The remaining notes are on the crystal's structure and ground state.", "Another structure of this formula, one built by analogy with a form of Ca₃CdO₄, in space group Cmmm, lies 29 meV per atom below the crystal."]}, "run_times": {"this_property": ["r²SCAN relaxation, 4 runs (16 atoms): from 10 s (48 k-points, 2 steps) to 20 s (48 k-points, 11 steps) on 4 vCPUs (AMD EPYC), summing to 61 s.", "r²SCAN single point, 3 runs: from 8 s (8 atoms, 432 k-points) to 17 s (16 atoms, 200 k-points) on 4 vCPUs (AMD EPYC), summing to 36 s.", "r²SCAN single point with band energies (16 atoms, 48 k-points, bands at 87 k-points): 7 s on 16 vCPUs (AMD EPYC).", "r²SCAN single point with band energies, 3 runs: from 6 s (8 atoms, 128 k-points, bands at 10 k-points) to 11 s (16 atoms, 48 k-points, bands at 18 k-points) on 4 vCPUs (AMD EPYC), summing to 24 s.", "r²SCAN single point with Berry-phase polarisation, 18 runs (16 atoms): from 34 s (245 k-points) to 2.3 min (240 k-points) on 4 vCPUs (AMD EPYC), summing to 22 min.", "The learned potential PET-OMat, screening of polarisation-switching paths (16 atoms, 6 paths): 48 s on 4 vCPUs (AMD EPYC).", "Together these used 1.7 vCPU-hours."]}}